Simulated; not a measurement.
{"material": "amorphous SiO₂/largely crystalline HfO₂ with an oxide layer of 75% Li and 25% Mo", "family": "dipole layers between amorphous silica and largely crystalline hafnia", "design": {"dopant": "Mo", "codopant": "Li", "share": 75}, "added_cations_1e14_per_cm2": {"Li": 5.44, "Mo": 1.81}, "method": "Learned potentials made this structure. NEP89 quenched the two films, and PET-MAD relaxed them, and then, with every mass set to 25 u, melted the middle of the stack at 5000 K, held it at 3200 K for 4.5 ps, cooled it to 1400 K in 9 ps and then to 100 K, and relaxed it. r²SCAN at 500 eV (PAW, Γ point, dipole correction) then relaxed it for up to 12 steps, towards 0.12 eV/Å. Atoms tagged 0 stayed where the potentials put them, and those tagged 2 moved as one body. The undoped stacks' and crystalline oxides' values were calculated beforehand in the DFT code, with the same PAW files. A threshold shift is the vacuum step of a blank, which is the same stack with a layer of HfO₂, less this stack's.", "check_against_measurements": "This method missed its check: for six elements, differences between mean shifts were 0.32 V off, where 0.25 was allowed and predicting no change gives 0.44. That supports a large change's direction, and not its size. The other quantities are unchecked. No measured shift was compared for Li. No measured shift was compared for Mo.", "limits": "There is no silicon channel, gate metal or fixed charge, and the layer was put at the interface by hand. The potentials have no explicit long-range electrostatics. PET-MAD's energies favour large dipoles more than r²SCAN's do, so it probably exaggerates differences between layers. The slab's free faces can set its gap. The melt's height is fixed by an assumed volume for each oxide, which the added thickness mostly repeats.", "note": "This is one small glass. Its step scatters from glass to glass by 0.6 to 1.2 V, depending on the layer, so only the mean of many is a prediction. A state's shares are as the DFT code divides it among the atoms, and another division would give other shares.", "zero_of_the_shifts": "The blank only adds HfO₂ to HfO₂, which should shift nothing, yet its vacuum step lies 0.26 ± 0.05 V from that of the stack with no layer, for an unknown cause. So the zero of these shifts is unsure by about that much, and those from the blank were mostly more negative than the measured ones.", "threshold_shift_of_all_cells_V": {"mean": -0.818, "standard_error": 0.082, "cells": 128, "mean_from_the_stack_with_no_layer": -0.553}, "r2SCAN": {"vacuum_step_hafnia_less_silica_eV": -0.347, "slab_gap_eV": 3.112, "highest_filled_state_shares": {"O": 0.94, "Si": 0.0, "Hf": 0.04, "Li": 0.01, "Mo": 0.0}, "lowest_empty_state_shares": {"O": 0.38, "Si": 0.0, "Hf": 0.07, "Li": 0.0, "Mo": 0.54}, "threshold_shift_V": -1.327, "largest_force_left_eV_per_angstrom": 1.306, "dopants": {"Li": {"effective_coordination_number": 2.98, "oxygen_bond_angstrom": 1.956, "share_of_its_oxygens_on_Si": 0.59, "share_of_its_oxygens_on_Hf": 0.59}, "Mo": {"effective_coordination_number": 4.18, "oxygen_bond_angstrom": 1.799, "share_of_its_oxygens_on_Si": 0.0, "share_of_its_oxygens_on_Hf": 0.67}}, "Si_O_Si_bridges": 43, "oxygens_on_one_Si": 10, "O_O_bonds": 0}, "structure_from_the_learned_potentials": {"cell_angstrom": [10.5, 10.5, 29.0], "elements": "O O O Si O O O Si Si Si O O O O Si O O O O O O O O O O Si Si O O O Si Si O Si O O Si O O O Si Si Si O Si O O Si O O O O O O O O Si O Si O O Si Si O Si O Si Si O Si O O O Hf O O Hf O O Hf O O O Hf O O Hf Hf Hf O O Hf Hf O O O Hf Hf O O O O O O O Hf O Hf Hf Hf O O O O O O O Hf O O Hf O O Hf O Hf O O O Hf Hf O Hf O O O O O O O O Hf Hf O O Li O Li O Li O O Li O Mo O O Li O Li Mo", "tags": "10011101101011011000001010011010111000100000101001110010001011000011011122122111111212222111221121222212211112121222111122112111111121211222212111111111111111111", "positions_angstrom": [[10.224, 5.157, 14.21], [8.244, 7.063, 5.456], [1.873, 1.411, 7.275], [4.612, 1.737, 12.062], [2.01, 8.753, 12.068], [2.363, 6.434, 10.508], [1.326, 9.439, 7.544], [6.67, 4.795, 10.835], [9.777, 2.655, 9.909], [7.905, 9.722, 8.752], [8.221, 2.041, 13.432], [9.821, 8.393, 6.734], [5.572, 5.76, 11.417], [0.096, 1.39, 13.55], [4.308, 3.884, 6.665], [4.202, 0.151, 11.694], [6.23, 1.541, 11.831], [9.495, 9.501, 9.081], [7.973, 9.884, 5.541], [5.726, 4.216, 5.941], [7.394, 2.097, 5.808], [3.8, 10.243, 7.77], [1.903, 0.868, 11.96], [7.485, 3.846, 7.858], [7.477, 5.774, 9.8], [7.238, 3.66, 6.245], [0.405, 1.994, 7.025], [0.407, 2.668, 11.05], [7.52, 3.978, 11.974], [1.698, 5.361, 8.011], [5.176, 6.408, 12.858], [2.68, 9.256, 8.392], [4.035, 3.015, 11.193], [2.65, 10.088, 11.427], [8.532, 1.89, 10.659], [7.784, 0.582, 7.871], [1.443, 4.853, 6.481], [3.001, 4.612, 5.97], [4.345, 2.16, 13.589], [8.394, 4.509, 5.466], [8.338, 4.94, 8.716], [3.43, 1.327, 7.665], [1.965, 6.646, 8.95], [0.536, 7.417, 9.008], [7.836, 7.166, 13.927], [4.382, 4.26, 8.268], [9.403, 4.209, 9.69], [0.031, 8.687, 8.137], [7.431, 8.528, 7.713], [2.446, 9.825, 9.867], [3.95, 7.356, 12.475], [6.308, 7.421, 13.35], [0.649, 3.451, 6.388], [0.347, 5.81, 5.678], [7.176, 9.502, 10.14], [4.195, 2.248, 6.578], [9.213, 5.822, 5.993], [9.158, 5.789, 7.62], [7.65, 2.328, 11.951], [9.852, 1.128, 6.144], [2.565, 5.585, 15.404], [1.027, 2.107, 12.442], [8.248, 0.815, 6.317], [3.086, 7.684, 8.332], [8.273, 8.459, 6.298], [10.147, 2.132, 8.42], [2.427, 7.159, 12.006], [4.525, 3.262, 9.6], [3.798, 1.894, 9.137], [9.36, 1.627, 14.561], [0.173, 5.937, 16.77], [6.07, 3.571, 9.959], [9.139, 1.041, 21.268], [5.216, 9.877, 21.969], [6.645, 3.321, 15.427], [3.942, 2.735, 23.166], [5.415, 6.198, 21.656], [3.621, 3.058, 15.889], [9.391, 8.026, 20.846], [0.837, 5.18, 18.493], [7.496, 6.196, 18.013], [9.744, 5.876, 19.624], [10.436, 3.461, 18.554], [2.835, 7.76, 22.913], [5.986, 9.345, 20.022], [1.047, 4.411, 21.473], [5.309, 2.665, 21.626], [7.769, 0.998, 22.804], [0.378, 6.407, 21.456], [7.77, 5.784, 14.797], [6.356, 0.235, 15.024], [7.568, 9.746, 16.317], [2.595, 4.414, 22.776], [3.396, 9.715, 23.361], [8.87, 3.771, 20.979], [7.116, 6.75, 20.518], [10.477, 2.609, 21.733], [9.17, 2.252, 17.586], [6.014, 8.146, 22.458], [6.864, 5.985, 23.153], [3.801, 4.318, 21.13], [6.329, 4.383, 21.249], [5.238, 2.404, 19.505], [8.729, 9.519, 22.766], [1.141, 8.356, 22.003], [3.9, 6.175, 17.161], [2.689, 4.664, 18.034], [5.859, 0.537, 18.824], [7.982, 4.977, 19.539], [7.99, 7.62, 22.328], [4.804, 1.356, 17.255], [9.138, 2.668, 23.286], [4.626, 7.015, 18.911], [1.464, 2.744, 23.338], [1.565, 6.169, 23.217], [1.119, 0.752, 21.798], [5.172, 4.536, 17.589], [6.531, 7.921, 18.626], [8.755, 7.13, 12.602], [2.466, 7.504, 17.517], [10.226, 9.848, 21.204], [3.869, 7.788, 21.254], [7.822, 3.711, 17.996], [3.931, 3.029, 18.087], [6.153, 0.055, 23.544], [5.396, 1.848, 15.403], [10.336, 0.86, 18.568], [0.545, 7.881, 14.811], [5.857, 9.407, 17.439], [2.844, 8.114, 19.346], [3.251, 4.012, 14.246], [5.555, 6.694, 16.246], [7.901, 4.311, 22.651], [4.785, 5.151, 13.77], [6.432, 0.936, 21.239], [1.669, 6.522, 19.894], [7.561, 0.937, 17.82], [6.663, 2.75, 23.134], [9.294, 6.044, 22.664], [3.819, 0.938, 21.29], [4.02, 6.026, 23.175], [6.785, 5.096, 16.463], [2.694, 1.134, 22.937], [2.286, 1.994, 18.802], [0.947, 9.304, 19.477], [6.038, 10.034, 11.372], [9.182, 0.322, 15.478], [9.698, 7.962, 18.868], [8.182, 8.405, 14.914], [9.873, 9.251, 14.571], [8.275, 8.695, 17.93], [1.726, 0.156, 16.705], [8.308, 4.07, 14.296], [1.583, 6.232, 12.97], [0.799, 6.207, 15.073], [3.318, 10.034, 18.937], [9.471, 2.821, 15.641], [10.214, 6.005, 12.462], [1.803, 3.295, 13.145], [8.038, 7.947, 11.047], [1.643, 0.362, 18.376]]}, "structure_after_r2SCAN": {"cell_angstrom": [10.5, 10.5, 29.0], "elements": "O O O Si O O O Si Si Si O O O O Si O O O O O O O O O O Si Si O O O Si Si O Si O O Si O O O Si Si Si O Si O O Si O O O O O O O O Si O Si O O Si Si O Si O Si Si O Si O O O Hf O O Hf O O Hf O O O Hf O O Hf Hf Hf O O Hf Hf O O O Hf Hf O O O O O O O Hf O Hf Hf Hf O O O O O O O Hf O O Hf O O Hf O Hf O O O Hf Hf O Hf O O O O O O O O Hf Hf O O Li O Li O Li O O Li O Mo O O Li O Li Mo", "tags": "10011101101011011000001010011010111000100000101001110010001011000011011122122111111212222111221121222212211112121222111122112111111121211222212111111111111111111", "positions_angstrom": [[10.152, 5.076, 14.498], [8.244, 7.063, 5.456], [1.873, 1.411, 7.275], [4.454, 1.874, 12.08], [1.862, 8.729, 12.026], [2.321, 6.405, 10.502], [1.326, 9.439, 7.544], [6.567, 4.858, 10.745], [9.68, 2.628, 9.907], [7.905, 9.722, 8.752], [8.122, 2.334, 13.52], [9.821, 8.393, 6.734], [5.414, 5.832, 11.194], [-0.05, 1.558, 13.694], [4.308, 3.884, 6.665], [4.07, 0.277, 11.704], [6.097, 1.701, 11.947], [9.495, 9.501, 9.081], [7.973, 9.884, 5.541], [5.726, 4.216, 5.941], [7.394, 2.097, 5.808], [3.8, 10.243, 7.77], [1.722, 0.774, 12.127], [7.485, 3.846, 7.858], [7.442, 5.798, 9.738], [7.238, 3.66, 6.245], [0.405, 1.994, 7.025], [0.328, 2.466, 10.994], [7.382, 4.151, 11.969], [1.698, 5.361, 8.011], [5.063, 6.469, 12.654], [2.68, 9.256, 8.392], [3.923, 3.12, 11.134], [2.54, 10.1, 11.463], [8.382, 1.999, 10.722], [7.784, 0.582, 7.871], [1.443, 4.853, 6.481], [3.001, 4.612, 5.97], [4.021, 2.376, 13.526], [8.394, 4.509, 5.466], [8.338, 4.94, 8.716], [3.43, 1.327, 7.665], [1.965, 6.646, 8.95], [0.536, 7.417, 9.008], [7.688, 7.282, 13.979], [4.382, 4.26, 8.268], [9.385, 4.203, 9.698], [0.031, 8.687, 8.137], [7.431, 8.528, 7.713], [2.45, 9.832, 9.878], [3.918, 7.521, 12.297], [6.271, 7.373, 13.154], [0.649, 3.451, 6.388], [0.347, 5.81, 5.678], [7.167, 9.553, 10.144], [4.195, 2.248, 6.578], [9.213, 5.822, 5.993], [9.158, 5.789, 7.62], [7.524, 2.507, 12.019], [9.852, 1.128, 6.144], [2.168, 5.772, 15.549], [0.877, 2.087, 12.474], [8.248, 0.815, 6.317], [3.086, 7.684, 8.332], [8.273, 8.459, 6.298], [10.147, 2.132, 8.42], [2.375, 7.167, 11.98], [4.489, 3.281, 9.592], [3.798, 1.894, 9.137], [9.185, 1.756, 14.674], [-0.312, 5.565, 17.292], [6.045, 3.551, 9.936], [8.409, 1.583, 21.186], [4.486, 10.419, 21.887], [6.333, 3.592, 15.453], [3.212, 3.277, 23.085], [4.685, 6.74, 21.575], [3.277, 3.457, 15.712], [8.704, 8.535, 20.752], [0.515, 5.1, 19.151], [6.82, 6.648, 17.913], [9.23, 6.25, 19.54], [9.96, 3.418, 19.424], [2.105, 8.302, 22.831], [5.402, 9.853, 19.996], [0.317, 4.953, 21.392], [4.579, 3.206, 21.544], [7.039, 1.54, 22.723], [-0.352, 6.949, 21.374], [7.632, 5.952, 14.914], [6.036, 0.573, 14.981], [7.173, 10.028, 16.224], [1.865, 4.956, 22.694], [2.666, 10.257, 23.28], [8.102, 4.328, 20.948], [6.494, 7.249, 20.486], [9.747, 3.151, 21.652], [8.746, 2.574, 17.884], [5.284, 8.688, 22.376], [6.134, 6.527, 23.072], [3.071, 4.86, 21.049], [5.6, 4.925, 21.168], [4.548, 2.779, 19.404], [7.999, 10.061, 22.685], [0.411, 8.897, 21.922], [3.478, 6.435, 17.193], [2.23, 4.982, 18.141], [5.404, 1.004, 18.766], [7.387, 5.511, 19.468], [7.26, 8.161, 22.246], [4.407, 1.675, 17.124], [8.408, 3.21, 23.204], [4.169, 7.447, 18.859], [0.734, 3.286, 23.257], [0.836, 6.711, 23.136], [0.389, 1.294, 21.716], [4.746, 4.814, 17.618], [6.082, 8.423, 18.676], [8.795, 7.334, 12.808], [1.928, 7.691, 17.431], [9.496, 10.39, 21.123], [3.139, 8.33, 21.173], [7.562, 4.179, 18.002], [3.406, 3.321, 17.852], [5.423, 0.597, 23.462], [5.023, 2.177, 15.304], [9.757, 0.96, 18.807], [-0.061, 7.716, 15.297], [5.448, 9.8, 17.397], [2.262, 8.431, 19.217], [2.823, 4.455, 14.057], [4.917, 6.725, 15.903], [7.171, 4.853, 22.57], [4.55, 5.228, 13.514], [5.702, 1.478, 21.158], [1.168, 6.878, 20.0], [7.164, 1.368, 17.891], [5.933, 3.292, 23.053], [8.564, 6.586, 22.582], [3.089, 1.48, 21.209], [3.29, 6.568, 23.094], [6.303, 5.389, 16.392], [1.964, 1.676, 22.855], [1.626, 2.283, 18.221], [0.458, 9.504, 19.385], [5.942, 10.239, 11.255], [8.844, 0.364, 15.35], [9.324, 8.37, 18.767], [7.72, 8.558, 14.974], [9.588, 9.27, 14.701], [7.846, 9.084, 17.927], [0.849, 0.09, 16.615], [8.09, 4.186, 14.511], [1.705, 6.175, 13.027], [0.34, 6.105, 15.732], [2.726, 10.372, 18.757], [9.222, 2.805, 15.924], [10.255, 6.165, 12.865], [1.593, 3.389, 12.986], [8.03, 8.104, 11.22], [1.037, 0.546, 18.242]]}, "run_times": ["melt and quench of 2 cells with the learned potential PET-MAD, 64 runs (161 atoms): 2,026 to 5,312 s each on 4 vCPUs (AMD EPYC, Intel Xeon).", "r²SCAN relaxation, 128 runs (161 atoms): 101 to 1,311 s each on 16 vCPUs (AMD EPYC, Intel Xeon).", "HSE06 single point, 4 runs (161 atoms): 416 to 1,036 s each on 16 vCPUs (AMD EPYC, Intel Xeon)."]}